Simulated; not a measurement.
{"formula": "CaRhIn", "space_group": "Pnma", "property": "plasma frequency and Fermi velocity", "method": {"name": "r²SCAN", "program": "The DFT code and BoltzTraP2 26.3.1", "known_error": "In our tests on 28 metals, its plasma frequencies missed the measured ones by 13% in the median and were mostly too high, most of all in the magnets Fe and FeSn, at 1.7 and 2.6 times the measured."}, "notes": ["BoltzTraP2 interpolated the bands from 2430 irreducible k-points. The sums over the Fermi surface are at 300 K, without spin–orbit coupling. The plasma frequency is Drude's, unscreened. All electrons are taken to have one mean free path λ, which isn't calculated. Correlations that make electrons heavier are left out.", "The remaining notes are on the crystal's structure and ground state.", "A crystal with this formula and space group has been made, but this one began from another, predicted structure, and needn't have the same arrangement of atoms."], "caution": "The crystal's structure or ground state is in some doubt; see the notes after the results.", "values": {"plasma_frequency_eV": 4.32, "rms_fermi_velocity_1e5_m_per_s": 5.5, "resistivity_times_mean_free_path_1e-16_ohm_m2": 15.5, "lowest_plasma_frequency_eV": 4.02, "highest_plasma_frequency_eV": 4.71, "resistivity_times_mean_free_path_along_best_axis_1e-16_ohm_m2": 12.9, "resistivity_times_mean_free_path_along_worst_axis_1e-16_ohm_m2": 17.7}, "structure": {"cell": {"a": 7.304, "b": 4.339, "c": 8.254}, "sites": [["Ca", "4c", 0.0246, 0.25, 0.1766], ["Rh", "4c", 0.2786, 0.25, 0.8773], ["In", "4c", 0.1507, 0.25, 0.5669]], "relaxed_in": "r²SCAN", "starting_structure": "a calculated one from the Open Quantum Materials Database"}, "ground_state": {"method": "r²SCAN", "program": "dft", "energy_above_hull_meV_per_atom": 0, "magnetic_order": "none"}, "notes_on_the_results": {"notes": ["The plasma frequency is 4.71 eV along b, 4.19 along c and 4.02 along a, with a root mean square of 4.32. On their own k-mesh, these sums have 0.51 states per eV and atom at the Fermi level.", "The resistivity times λ is 12.9 × 10⁻¹⁶ Ω m² along b, 16.8 along c and 17.7 along a, with a harmonic mean of 15.5.", "The remaining notes are on the crystal's structure and ground state.", "The crystal's relaxation moved far from the starting structure."]}, "run_times": {"this_property": ["r²SCAN single point with band energies, 10 runs (12 atoms, 168 k-points): from 9 s (bands at 69 k-points) to 43 s (bands at 1,215 k-points) on 16 vCPUs (AMD EPYC), summing to 3.8 min.", "BoltzTraP2, band interpolation and Boltzmann transport, 5 runs (12 atoms, 8 bands): from 4 s (69 irreducible k-points) to 37 s (2,430 irreducible k-points) on 4 vCPUs (AMD EPYC), summing to 61 s.", "Together these used 64 vCPU-minutes."]}}